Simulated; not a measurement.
{"material": "amorphous SiO₂/largely crystalline HfO₂ with an oxide layer of 75% P and 25% Li", "family": "dipole layers between amorphous silica and largely crystalline hafnia", "design": {"dopant": "Li", "codopant": "P", "share": 75}, "added_cations_1e14_per_cm2": {"Li": 1.81, "P": 5.44}, "method": "Learned potentials made this structure. NEP89 quenched the two films, and PET-MAD relaxed them, and then, with every mass set to 25 u, melted the middle of the stack at 5000 K, held it at 3200 K for 4.5 ps, cooled it to 1400 K in 9 ps and then to 100 K, and relaxed it. r²SCAN at 500 eV (PAW, Γ point, dipole correction) then relaxed it for up to 12 steps, towards 0.12 eV/Å. Atoms tagged 0 stayed where the potentials put them, and those tagged 2 moved as one body. The undoped stacks' and crystalline oxides' values were calculated beforehand in the DFT code, with the same PAW files. A threshold shift is the vacuum step of a blank, which is the same stack with a layer of HfO₂, less this stack's. In trials with P alone, no chain of bonds joined the silica to the hafnia in 3 of 16 cells. The shift of such a cell is that of two separate faces with the oxide between them, and not of a bonded gate stack.", "check_against_measurements": "This method missed its check: for six elements, differences between mean shifts were 0.32 V off, where 0.25 was allowed and predicting no change gives 0.44. That supports a large change's direction, and not its size. The other quantities are unchecked. No measured shift was compared for Li. No measured shift was compared for P.", "limits": "There is no silicon channel, gate metal or fixed charge, and the layer was put at the interface by hand. The potentials have no explicit long-range electrostatics. PET-MAD's energies favour large dipoles more than r²SCAN's do, so it probably exaggerates differences between layers. The slab's free faces can set its gap. The melt's height is fixed by an assumed volume for each oxide, which the added thickness mostly repeats.", "note": "This is one small glass. Its step scatters from glass to glass by 0.6 to 1.2 V, depending on the layer, so only the mean of many is a prediction. A state's shares are as the DFT code divides it among the atoms, and another division would give other shares.", "zero_of_the_shifts": "The blank only adds HfO₂ to HfO₂, which should shift nothing, yet its vacuum step lies 0.26 ± 0.05 V from that of the stack with no layer, for an unknown cause. So the zero of these shifts is unsure by about that much, and those from the blank were mostly more negative than the measured ones.", "threshold_shift_of_all_cells_V": {"mean": -0.681, "standard_error": 0.123, "cells": 127, "mean_from_the_stack_with_no_layer": -0.417}, "r2SCAN": {"vacuum_step_hafnia_less_silica_eV": 0.642, "slab_gap_eV": 3.518, "highest_filled_state_shares": {"O": 0.95, "Si": 0.0, "Hf": 0.05, "P": 0.0, "Li": 0.0}, "lowest_empty_state_shares": {"O": 0.69, "Si": 0.31, "Hf": 0.0, "P": 0.0, "Li": 0.0}, "threshold_shift_V": -2.433, "largest_force_left_eV_per_angstrom": 0.102, "dopants": {"Li": {"effective_coordination_number": 2.46, "oxygen_bond_angstrom": 1.879, "share_of_its_oxygens_on_Si": 0.0, "share_of_its_oxygens_on_Hf": 0.25}, "P": {"effective_coordination_number": 3.9, "oxygen_bond_angstrom": 1.534, "share_of_its_oxygens_on_Si": 0.1, "share_of_its_oxygens_on_Hf": 0.62}}, "Si_O_Si_bridges": 47, "oxygens_on_one_Si": 2, "O_O_bonds": 0}, "structure_from_the_learned_potentials": {"cell_angstrom": [10.5, 10.5, 30.0], "elements": "O O Si O Si O Si O O O O Si O Si O O Si O O O O O O Si O O O O Si O O O Si Si Si O O Si O O Si O Si O O Si Si O O Si O Si Si O Si Si O O O O O O O O O O O Si O O Si Si Hf O O Hf O Hf Hf O O O O O O Hf O Hf O O O O O Hf Hf O Hf Hf O O Hf Hf O O Hf Hf Hf O O Hf O Hf O O O O O O Hf Hf O O O Hf O Hf O O O O O O O O O O O O Hf O O O Hf Hf O O O O O O P P P O O Li O P O P O O O O Li O O P", "tags": "111000110001001010101111110011110111101001001100010100001011100110110101222222112212222211212222122111211211212111222212121211211121111121121121111111111111111111111111", "positions_angstrom": [[6.96, 2.614, 10.559], [3.242, 5.642, 10.096], [10.341, 6.066, 12.408], [10.055, 2.446, 9.147], [4.059, 4.326, 6.197], [10.076, 6.903, 7.989], [2.316, 6.642, 10.915], [8.068, 1.455, 12.622], [9.13, 8.247, 6.11], [6.52, 6.773, 7.952], [8.006, 0.011, 6.042], [4.31, 8.759, 10.81], [5.602, 4.932, 6.131], [1.937, 6.441, 5.889], [1.32, 7.429, 9.923], [5.473, 0.71, 6.78], [7.641, 5.191, 11.954], [7.048, 4.171, 8.184], [7.452, 6.749, 12.428], [9.766, 10.467, 7.895], [8.949, 0.402, 10.349], [5.518, 8.027, 10.056], [4.024, 1.348, 10.494], [3.026, 0.559, 9.492], [4.833, 3.709, 9.677], [9.878, 7.526, 11.911], [3.003, 5.303, 5.351], [2.064, 6.485, 7.514], [8.922, 0.246, 11.944], [7.046, 3.94, 12.816], [2.041, 3.436, 9.552], [8.993, 10.247, 16.777], [3.913, 1.186, 6.624], [8.317, 7.905, 11.632], [6.434, 3.876, 9.662], [4.762, 9.829, 11.947], [1.395, 5.873, 12.012], [9.46, 9.825, 6.405], [6.91, 5.175, 10.516], [7.665, 1.368, 8.237], [1.809, 9.397, 6.147], [8.057, 7.86, 10.024], [6.841, 5.403, 7.129], [6.835, 9.361, 8.156], [8.112, 9.372, 12.262], [0.931, 2.377, 10.047], [6.793, 7.977, 9.011], [0.389, 10.054, 5.621], [3.007, 0.001, 5.914], [4.235, 0.876, 12.027], [3.948, 2.685, 5.905], [3.392, 4.284, 9.242], [1.074, 7.456, 8.35], [0.328, 6.162, 5.584], [9.141, 1.09, 8.911], [9.542, 6.713, 6.462], [2.721, 0.895, 12.642], [3.537, 4.511, 7.678], [5.402, 1.816, 12.652], [0.915, 0.983, 16.666], [9.277, 4.979, 11.854], [3.166, 1.264, 8.069], [1.465, 8.93, 7.709], [0.773, 2.513, 11.673], [3.419, 9.497, 9.657], [2.218, 7.992, 5.385], [10.474, 0.154, 12.443], [6.847, 2.432, 12.185], [8.254, 5.712, 6.349], [1.486, 0.842, 9.902], [6.946, 0.243, 7.286], [1.136, 1.273, 12.688], [9.834, 8.868, 24.212], [2.83, 2.371, 22.643], [8.079, 4.775, 24.638], [8.082, 0.961, 23.123], [9.828, 2.373, 22.64], [4.581, 0.961, 23.126], [8.954, 8.369, 17.442], [1.06, 1.127, 20.811], [2.83, 7.618, 22.626], [1.082, 10.013, 24.644], [8.123, 1.093, 21.04], [8.085, 10.017, 24.644], [9.832, 5.091, 22.824], [6.332, 8.87, 24.216], [6.33, 10.345, 22.834], [1.083, 6.206, 23.106], [8.156, 6.468, 21.073], [2.805, 4.548, 17.594], [4.578, 10.016, 24.649], [2.405, 9.485, 20.014], [9.837, 7.619, 22.624], [2.832, 3.624, 24.224], [6.331, 3.627, 24.219], [8.079, 2.331, 24.595], [2.809, 2.434, 20.586], [9.83, 3.625, 24.222], [9.833, 10.345, 22.828], [3.325, 9.585, 14.911], [6.284, 0.73, 20.227], [1.374, 5.068, 19.103], [4.583, 2.329, 24.6], [5.266, 4.134, 17.214], [6.461, 7.407, 20.351], [1.082, 0.96, 23.122], [9.771, 2.349, 20.511], [1.164, 6.59, 20.928], [1.081, 7.57, 24.582], [9.767, 7.379, 20.285], [1.082, 4.769, 24.64], [4.447, 5.526, 18.602], [10.206, 6.168, 18.832], [4.184, 0.967, 16.386], [6.332, 5.092, 22.818], [8.084, 7.576, 24.577], [6.327, 2.372, 22.639], [2.833, 5.089, 22.826], [2.863, 7.719, 20.541], [8.082, 6.21, 23.104], [4.579, 6.631, 20.858], [4.583, 4.773, 24.64], [8.405, 3.471, 19.722], [2.831, 8.867, 24.214], [0.982, 3.674, 20.503], [3.873, 2.685, 17.435], [1.077, 2.326, 24.596], [5.925, 9.314, 20.393], [10.285, 3.072, 15.684], [3.599, 4.122, 19.874], [6.334, 7.622, 22.625], [4.443, 1.232, 21.021], [5.702, 2.191, 18.79], [10.449, 8.892, 18.824], [5.312, 7.592, 18.505], [1.89, 6.814, 14.986], [4.585, 7.576, 24.577], [2.699, 9.656, 17.374], [7.062, 3.692, 18.292], [2.831, 10.344, 22.83], [8.095, 7.974, 19.17], [2.642, 1.69, 18.706], [4.582, 6.208, 23.105], [1.325, 0.004, 18.73], [0.871, 1.631, 14.229], [8.559, 4.599, 16.862], [3.323, 7.714, 11.634], [0.183, 3.662, 18.03], [7.441, 0.106, 18.592], [10.139, 7.646, 15.914], [3.709, 10.009, 16.287], [5.573, 7.799, 16.995], [8.551, 0.804, 17.824], [0.435, 5.336, 16.299], [10.208, 5.984, 14.04], [3.124, 5.646, 16.006], [4.705, 6.724, 16.368], [1.09, 2.083, 15.684], [2.381, 2.853, 15.795], [9.977, 4.141, 16.795], [9.793, 1.058, 18.784], [7.065, 7.797, 16.665], [5.104, 9.252, 16.641], [8.106, 2.101, 17.206], [2.954, 8.088, 14.022], [6.377, 5.371, 19.226], [2.711, 6.674, 18.86], [0.454, 6.538, 15.292]]}, "structure_after_r2SCAN": {"cell_angstrom": [10.5, 10.5, 30.0], "elements": "O O Si O Si O Si O O O O Si O Si O O Si O O O O O O Si O O O O Si O O O Si Si Si O O Si O O Si O Si O O Si Si O O Si O Si Si O Si Si O O O O O O O O O O O Si O O Si Si Hf O O Hf O Hf Hf O O O O O O Hf O Hf O O O O O Hf Hf O Hf Hf O O Hf Hf O O Hf Hf Hf O O Hf O Hf O O O O O O Hf Hf O O O Hf O Hf O O O O O O O O O O O O Hf O O O Hf Hf O O O O O O P P P O O Li O P O P O O O O Li O O P", "tags": "111000110001001010101111110011110111101001001100010100001011100110110101222222112212222211212222122111211211212111222212121211211121111121121121111111111111111111111111", "positions_angstrom": [[6.936, 2.627, 10.569], [3.205, 5.653, 10.087], [10.369, 6.163, 12.49], [10.055, 2.446, 9.147], [4.059, 4.326, 6.197], [10.076, 6.903, 7.989], [2.312, 6.669, 10.927], [8.029, 1.507, 12.631], [9.13, 8.247, 6.11], [6.52, 6.773, 7.952], [8.006, 0.011, 6.042], [4.31, 8.786, 10.802], [5.602, 4.932, 6.131], [1.937, 6.441, 5.889], [1.317, 7.445, 9.918], [5.473, 0.71, 6.78], [7.666, 5.235, 12.001], [7.048, 4.171, 8.184], [7.447, 6.806, 12.415], [9.766, 10.467, 7.895], [9.009, 0.442, 10.381], [5.526, 8.05, 10.055], [3.994, 1.392, 10.513], [3.021, 0.584, 9.506], [4.852, 3.785, 9.703], [9.884, 7.567, 11.87], [3.003, 5.303, 5.351], [2.064, 6.485, 7.514], [8.93, 0.319, 11.993], [6.99, 3.993, 12.813], [2.052, 3.427, 9.524], [9.142, 10.744, 16.861], [3.913, 1.186, 6.624], [8.327, 7.954, 11.624], [6.459, 3.909, 9.683], [4.732, 9.868, 11.943], [1.399, 5.917, 12.032], [9.46, 9.825, 6.405], [7.03, 5.188, 10.509], [7.665, 1.368, 8.237], [1.809, 9.397, 6.147], [8.062, 7.895, 10.012], [6.841, 5.403, 7.129], [6.835, 9.361, 8.156], [8.143, 9.42, 12.26], [0.934, 2.385, 10.044], [6.793, 7.977, 9.011], [0.389, 10.054, 5.621], [3.007, 0.001, 5.914], [4.195, 0.914, 12.054], [3.948, 2.685, 5.905], [3.393, 4.298, 9.251], [1.074, 7.456, 8.35], [0.328, 6.162, 5.584], [9.141, 1.09, 8.911], [9.542, 6.713, 6.462], [2.675, 0.929, 12.646], [3.537, 4.511, 7.678], [5.362, 1.864, 12.662], [1.071, 1.36, 16.697], [9.3, 5.024, 12.042], [3.166, 1.264, 8.069], [1.465, 8.93, 7.709], [0.777, 2.578, 11.654], [3.446, 9.532, 9.634], [2.218, 7.992, 5.385], [10.442, 0.326, 12.615], [6.807, 2.476, 12.202], [8.254, 5.712, 6.349], [1.475, 0.848, 9.893], [6.946, 0.243, 7.286], [1.131, 1.441, 12.784], [10.058, 9.408, 24.329], [3.055, 2.91, 22.76], [8.304, 5.314, 24.756], [8.307, 1.5, 23.24], [10.053, 2.913, 22.757], [4.806, 1.5, 23.244], [9.121, 8.859, 17.505], [1.273, 1.625, 20.905], [3.055, 8.158, 22.744], [1.306, 10.552, 24.761], [8.355, 1.61, 21.151], [8.31, 10.557, 24.762], [10.057, 5.631, 22.941], [6.557, 9.409, 24.333], [6.555, 10.885, 22.951], [1.308, 6.746, 23.224], [8.392, 7.012, 21.18], [3.003, 5.09, 17.623], [4.803, 10.556, 24.766], [2.554, 9.954, 20.126], [10.062, 8.159, 22.741], [3.057, 4.164, 24.342], [6.556, 4.167, 24.337], [8.304, 2.871, 24.713], [3.012, 2.905, 20.694], [10.055, 4.165, 24.339], [10.058, 10.885, 22.945], [3.587, 10.206, 15.044], [6.502, 1.225, 20.365], [1.588, 5.55, 19.196], [4.808, 2.869, 24.717], [5.494, 4.652, 17.334], [6.682, 7.895, 20.456], [1.306, 1.499, 23.239], [9.981, 2.841, 20.626], [1.372, 7.094, 21.038], [1.306, 8.11, 24.699], [9.996, 7.887, 20.357], [1.307, 5.308, 24.757], [4.673, 6.032, 18.7], [10.438, 6.651, 18.924], [4.473, 1.536, 16.552], [6.556, 5.632, 22.936], [8.309, 8.116, 24.695], [6.552, 2.911, 22.757], [3.058, 5.629, 22.943], [3.07, 8.208, 20.664], [8.307, 6.749, 23.222], [4.795, 7.13, 20.961], [4.808, 5.313, 24.758], [8.668, 4.007, 19.825], [3.056, 9.407, 24.332], [1.222, 4.171, 20.607], [4.049, 3.242, 17.578], [1.302, 2.866, 24.714], [6.145, 9.804, 20.489], [10.462, 3.488, 15.766], [3.828, 4.537, 19.856], [6.558, 8.162, 22.743], [4.652, 1.73, 21.134], [5.953, 2.716, 18.957], [10.627, 9.385, 18.853], [5.533, 8.078, 18.569], [1.95, 7.303, 14.976], [4.81, 8.115, 24.695], [2.982, 10.199, 17.508], [7.281, 4.185, 18.432], [3.056, 10.883, 22.948], [8.299, 8.42, 19.219], [2.826, 2.175, 18.795], [4.807, 6.748, 23.222], [1.528, 0.494, 18.834], [1.024, 2.047, 14.259], [8.791, 5.064, 16.95], [3.338, 7.734, 11.59], [0.434, 4.119, 18.1], [7.664, 0.592, 18.737], [10.178, 8.026, 15.91], [3.986, 10.593, 16.433], [5.764, 8.326, 17.062], [8.743, 1.293, 17.936], [0.645, 5.775, 16.354], [10.302, 6.279, 14.112], [3.238, 6.265, 16.14], [4.835, 7.328, 16.39], [1.255, 2.481, 15.745], [2.534, 3.258, 15.874], [10.198, 4.576, 16.879], [10.004, 1.558, 18.868], [7.245, 8.27, 16.701], [5.367, 9.812, 16.757], [8.282, 2.588, 17.328], [3.156, 8.6, 14.423], [6.586, 5.877, 19.354], [2.928, 7.151, 18.986], [0.54, 6.943, 15.319]]}, "run_times": ["melt and quench of 2 cells with the learned potential PET-MAD, 64 runs (168 atoms): 2,181 to 4,657 s each on 4 vCPUs (AMD EPYC, Intel Xeon).", "r²SCAN relaxation, 128 runs (168 atoms): 106 to 568 s each on 16 vCPUs (AMD EPYC, Intel Xeon).", "HSE06 single point, 4 runs (168 atoms): 390 to 736 s each on 16 vCPUs (AMD EPYC, Intel Xeon)."]}